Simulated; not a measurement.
{"material": "amorphous As₄₄Se₅₆", "nominal_atomic_percent": {"As": 44.0, "Se": 56.0}, "how_its_cells_were_made": "A learned potential (a NEP) cooled 6 melts of about 100 atoms (starting temperature 1200 K) at 0.7 K/ps, under 0.3 GPa, and another, PET-MAD, annealed them. VASP, in r²SCAN+rVV10 without spin, then relaxed each glass's atoms and volume at 0 K. The melts were cooled under a load, which was chosen to bring six trial glasses near their measured densities. So fast a quench leaves more disorder than a real glass has, and the composition may really crystallise or unmix.", "cell": "Number 3 of 6. One cell's values scatter about the glass's.", "atoms_in_the_cell": {"As": 44, "Se": 56}, "structure": {"method": "A learned potential's quench, last relaxed in r²SCAN+rVV10 by our DFT code.", "cubic_cell_side_angstrom": 14.243, "positions_angstrom": {"As": [[10.62, 5.66, 7.0], [6.8, 12.07, 3.01], [13.44, 6.74, 13.79], [4.46, 6.7, 9.2], [13.96, 4.88, 7.79], [13.1, 9.07, 10.62], [0.04, 13.93, 2.11], [9.53, 10.25, 12.36], [4.35, 0.72, 11.54], [10.38, 10.92, 3.62], [0.78, 8.28, 3.61], [10.29, 6.38, 12.49], [6.26, 12.33, 9.63], [2.93, 10.34, 14.05], [7.45, 4.73, 8.73], [7.27, 9.26, 9.46], [7.17, 5.31, 0.06], [3.36, 5.75, 11.96], [8.66, 0.14, 1.0], [13.8, 11.71, 5.02], [8.45, 2.34, 11.82], [1.29, 1.96, 8.2], [5.98, 10.05, 12.58], [10.32, 3.22, 7.34], [8.63, 7.89, 2.53], [1.51, 2.56, 12.82], [0.88, 7.64, 10.28], [11.83, 7.78, 4.95], [11.4, 1.04, 3.28], [4.86, 0.99, 9.11], [5.07, 1.87, 5.05], [6.47, 0.15, 2.25], [0.84, 9.11, 7.19], [11.74, 1.53, 10.26], [4.84, 7.04, 3.0], [4.71, 3.16, 0.03], [12.16, 12.36, 11.71], [12.61, 3.29, 0.47], [8.3, 6.54, 7.23], [12.34, 0.21, 6.98], [2.32, 5.32, 5.31], [5.95, 5.02, 3.9], [5.01, 12.22, 4.78], [2.93, 12.11, 1.57]], "Se": [[13.68, 1.51, 13.39], [0.3, 5.93, 4.18], [4.25, 13.01, 8.41], [0.07, 3.01, 6.31], [9.25, 10.08, 1.65], [9.18, 7.85, 9.04], [0.01, 14.19, 8.47], [4.15, 11.55, 12.24], [2.82, 1.7, 0.4], [10.63, 3.67, 9.68], [11.88, 12.16, 6.48], [7.94, 2.98, 7.17], [4.93, 3.05, 11.81], [11.45, 11.0, 13.6], [12.65, 8.46, 2.82], [0.19, 4.84, 0.64], [10.32, 11.49, 10.42], [12.84, 8.84, 8.26], [11.15, 6.94, 0.41], [7.72, 11.71, 13.07], [1.19, 11.47, 6.75], [9.3, 4.24, 13.42], [3.7, 5.4, 0.06], [1.95, 0.8, 11.15], [1.84, 6.04, 7.57], [0.56, 11.66, 1.62], [3.73, 14.23, 4.36], [10.71, 5.65, 4.59], [7.61, 11.18, 8.02], [1.76, 8.09, 1.55], [7.25, 1.31, 13.64], [0.2, 13.97, 4.56], [6.67, 8.34, 3.91], [0.31, 3.55, 9.73], [13.1, 2.69, 2.77], [2.06, 7.76, 12.37], [7.19, 0.31, 9.31], [11.94, 13.48, 1.75], [7.79, 7.63, 0.14], [4.96, 9.23, 0.39], [7.74, 4.69, 2.32], [5.68, 8.35, 7.93], [14.11, 11.22, 10.88], [2.17, 9.34, 9.17], [3.61, 7.39, 5.08], [10.6, 0.11, 8.71], [5.56, 6.7, 11.34], [12.47, 5.58, 11.83], [7.22, 1.34, 4.2], [8.74, 12.54, 4.39], [4.27, 3.39, 3.27], [9.74, 2.08, 1.92], [3.51, 10.82, 3.52], [10.35, 0.99, 12.19], [5.13, 4.65, 8.12], [9.74, 9.08, 5.07]]}}, "density": {"method": "The volume that VASP's r²SCAN+rVV10 gave after the learned potential's quench.", "known_error": "It was about 4% under the measured density in 32 chalcogenide glasses and films.", "g_per_cm3": 4.44}, "thermal_conductivity": {"method": "Calculated by the harmonic theory of Allen and Feldman, in r²SCAN+rVV10 without spin, by our plane-wave PAW DFT code. That relaxed the cell's atoms again at its volume, to 0.003 eV/Å, and found its force constants by perturbation theory, at 300 eV and Γ. They were interpolated to 4×4×4 wavevectors, with the long-ranged forces of the Born charges. A mode's diffusivity sums its couplings to the others by the heat flux, and we gave that sum's delta function a Gaussian's standard deviation of 0.39 meV, which is four spacings of the lower half of the modes. The modes have Bose–Einstein statistics, and the structure is frozen at every temperature. Anharmonicity, the long free paths of sound waves, any electrons' heat and a film's interfaces are left out.", "known_error": "It usually reads low, and it failed its check on changes. For about 35 chalcogenide glasses and films at room temperature, it gave a median of about 0.75 of the measured value, and 0.6 to 1.15 for eight in ten. Most bulk selenides read about 0.7, as did Ge₂Sb₂Te₅, the best-measured film, while one laboratory's films and two Te-rich glasses mostly read high. It followed the changes among bulk Ge–Ga–Se glasses, but among like tellurides it did worse than assuming none. Other temperatures are unchecked, and many such glasses soften or crystallise below 600 K.", "cautions": ["Some of these results are doubtful; see the notes after them."], "at_300_k_w_per_m_k": 0.159, "along_x_y_and_z_at_300_k_w_per_m_k": [0.178, 0.168, 0.131], "by_temperature_w_per_m_k": {"100 K": 0.141, "150 K": 0.151, "200 K": 0.155, "250 K": 0.158, "300 K": 0.159, "400 K": 0.16, "500 K": 0.161, "600 K": 0.161}, "notes_on_the_results": {"cautions": ["In this cell, some interpolated modes away from Γ are imaginary, and are left out."]}}, "dielectric_response": {"method": "Perturbation theory in r²SCAN+rVV10 by our DFT code, on one shifted k-point, with the ions' part from the harmonic modes at Γ. One soft mode can dominate that part in a cell.", "known_error": "These weren't checked against measurements, and defect levels in a quenched cell's gap can inflate them. In 99 chalcogenide cells the electronic constant was a median 6% above that of a method in VASP, and the static one 9%.", "electronic_dielectric_constant": 8.21, "static_dielectric_constant": 12.6, "mean_born_charges_e": {"As": 1.57, "Se": -1.23}}, "run_times": ["r²SCAN+rVV10 relaxation, perturbation theory with a field and Allen–Feldman sums in our DFT code (100 atoms): 992 s on 16 vCPUs (AMD EPYC)."]}